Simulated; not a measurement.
{"formula": "Ba2Ir3O9", "space_group": "I23", "property": "magnetic moments under pressure", "method": {"name": "r²SCAN, from cells of slightly less and more volume with the shape and atoms relaxed, at 0 K", "program": "dft", "known_error": "In our tests of r²SCAN on three strongly magnetic metals, the net moment's fall with pressure was within 12% of the measured one in two of them, but three times too small in YFe₂, and in 29 crystals whose d ln m/d ln V was 1 or more, another meta-GGA found no magnetic order in half, and typically differed by a factor of two in the rest."}, "notes": ["The values leave out spin–orbit coupling.", "The remaining notes are on the crystal's structure and ground state.", "Without a U, r²SCAN can turn an insulating oxide or halide with moments into a metal.", "The magnetic orders were compared without spin–orbit coupling, which is strong on Ir, and can change which is lowest.", "r²SCAN can give a metal moments that are too large, or that the real one lacks, and can choose the wrong order."], "caution": "Some of these results are doubtful; see the notes after them.", "values": {"log_moment_slope_with_log_volume": null, "hydrostatic_bulk_modulus_GPa": 87.2}, "structure": {"cell": {"a": 9.452}, "sites": [["Ba", "8c", 0.1893, 0.1893, 0.1893], ["Ir", "12e", 0.3433, 0.5, 0], ["O", "12d", 0.3597, 0, 0], ["O", "24f", 0.0155, 0.3425, 0.7054]], "relaxed_in": "r²SCAN", "starting_structure": "a calculated one from the Materials Project"}, "ground_state": {"method": "r²SCAN", "program": "dft", "energy_above_hull_meV_per_atom": 0, "magnetic_order": "antiferromagnetic"}, "notes_on_the_results": {"notes": ["With 2% less and more volume (steps of 0.02 in ln V), and the shape and atoms relaxed, in the same magnetic order, the pressure changes by +1.81 and −1.67 GPa, which is a bulk modulus of 87.2 GPa.", "The integral of the spin density's size, which is 0.15 μB per atom, changes by −0.30% when squeezed and by +1.03% when stretched. Those make no single slope, as where the spin state changes. The squeezed side alone gives a d ln m/d ln V of 0.15 and the stretched side 0.51, and neither counts as a result.", "Its elastic constants didn't settle whether the structure is mechanically stable, and these results are for it with its symmetry kept.", "The remaining notes are on the crystal's structure and ground state.", "Spin–orbit coupling takes the ground state's largest spin moment from 0.33 to 0.16 μB."]}, "run_times": {"this_property": ["r²SCAN relaxation in a fixed cell, 3 runs (56 atoms, 108 k-points, spin-polarised): from 5.4 min (4 steps) to 7.2 min (6 steps) on 16 vCPUs (AMD EPYC), summing to 19 min."]}}